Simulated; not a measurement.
{"series": "CHCHC*, on the clean faces of conductors", "what_changes": "the face", "about": "These values are gathered from the members' own records, and the series may have further members that aren't given here. A pair of members is compared in the methods that have both. The methods disagree on it if two put it in opposite orders, each by more than any stated margin, and it's otherwise too close to tell if one is within that margin. Signs are counted likewise. A percentage is null where the mean size is within the margin. Agreement between methods doesn't show that they're right.", "quantities": [{"quantity": "the energy of 3 CH4(g) → CHCHC* + 5 H2(g), in eV", "methods_and_checks": ["Plane-wave PAW DFT. rev-vdW-DF2 made the structures and vibrations, from starts that learned potentials proposed, and r²SCAN+rVV10, optB88-vdW and RPBE are single points on those structures. optB88-vdW is close kin to rev-vdW-DF2, so their agreement shows little, and RPBE has no dispersion, so it binds large fragments too weakly. A star marks what is adsorbed. Each fragment is alone in its cell on a clean face, where a film that grows is crowded and rough. Energies are electronic, with no zero-point energy unless they say so. Against 9 binding energies of H, O and small molecules on Ru, Rh and Ir, derived from measurements, the mean absolute error was 0.33 eV (29% of the mean size) in rev-vdW-DF2, 0.49 (43%) in r²SCAN+rVV10, 0.33 (29%) in optB88-vdW and 0.29 (25%) in RPBE. In rev-vdW-DF2, all of them were too strong. RPBE's error is mostly that of NH₃ and two alkanes, which it binds too weakly or not at all. In rev-vdW-DF2, 7 differences between them of over 0.2 eV (0.61 on average) were 25% off, and 100% had the right sign. So rev-vdW-DF2 missed our pass mark (0.2 eV and 25%, with differences under 50% off and 85% right in sign). Trends between faces are barely tested. No measured case had a halogen, a precursor or a large ligand, or was on Mo or a compound."], "members": [{"member": "Al₃Sc(111)", "rev-vdW-DF2": 3.59, "r²SCAN+rVV10": 4.05, "optB88-vdW": 3.47, "RPBE": 4.57}, {"member": "Al₃Ta(110)", "rev-vdW-DF2": 3.75, "r²SCAN+rVV10": 4.31, "optB88-vdW": 3.67, "RPBE": 4.64}, {"member": "Al₃Ti(110)", "rev-vdW-DF2": 3.66, "r²SCAN+rVV10": 4.1, "optB88-vdW": 3.55, "RPBE": 4.69}, {"member": "C49-TiSi₂(021)", "rev-vdW-DF2": 3.03, "r²SCAN+rVV10": 3.45, "optB88-vdW": 3.02, "RPBE": 4.1}, {"member": "C54-TiSi₂(111)", "rev-vdW-DF2": 3.59, "r²SCAN+rVV10": 4.09, "optB88-vdW": 3.62, "RPBE": 4.72}, {"member": "C54-TiSi₂(131)", "rev-vdW-DF2": 3.02, "r²SCAN+rVV10": 3.42, "optB88-vdW": 3.0, "RPBE": 4.06}, {"member": "Co(0001)", "rev-vdW-DF2": 3.45, "r²SCAN+rVV10": 4.23, "optB88-vdW": 3.55, "RPBE": 4.72}, {"member": "CoSi(100)", "rev-vdW-DF2": 3.7, "r²SCAN+rVV10": 4.02, "optB88-vdW": 3.77, "RPBE": 4.7}, {"member": "CsCl-type RuSi(110)", "rev-vdW-DF2": 3.82, "r²SCAN+rVV10": 4.27, "optB88-vdW": 3.79, "RPBE": 4.93}, {"member": "D0₂₃-ZrAl₃(110)", "rev-vdW-DF2": 3.57, "r²SCAN+rVV10": 4.03, "optB88-vdW": 3.51, "RPBE": 4.5}, {"member": "HfN(100)", "rev-vdW-DF2": 4.28, "r²SCAN+rVV10": 4.42, "optB88-vdW": 4.15, "RPBE": 5.18}, {"member": "HfSi(210)", "rev-vdW-DF2": 3.23, "r²SCAN+rVV10": 3.67, "optB88-vdW": 3.24, "RPBE": 4.37}, {"member": "Ir(100)", "rev-vdW-DF2": 2.6, "r²SCAN+rVV10": 2.81, "optB88-vdW": 2.69, "RPBE": 3.67}, {"member": "Ir(111)", "rev-vdW-DF2": 2.91, "r²SCAN+rVV10": 3.1, "optB88-vdW": 3.06, "RPBE": 4.02}, {"member": "Ir(211)", "rev-vdW-DF2": 2.1, "r²SCAN+rVV10": 2.26, "optB88-vdW": 2.25, "RPBE": 3.21}, {"member": "IrSi(011)", "rev-vdW-DF2": 3.84, "r²SCAN+rVV10": 4.24, "optB88-vdW": 3.81, "RPBE": 4.65}, {"member": "Mo(110)", "rev-vdW-DF2": 2.13, "r²SCAN+rVV10": 2.37, "optB88-vdW": 2.23, "RPBE": 3.2}, {"member": "Mo(321)", "rev-vdW-DF2": 1.87, "r²SCAN+rVV10": 2.13, "optB88-vdW": 1.94, "RPBE": 2.88}, {"member": "Mo₃Si(110)", "rev-vdW-DF2": 3.16, "r²SCAN+rVV10": 3.63, "optB88-vdW": 3.19, "RPBE": 4.16}, {"member": "Mo₅Si₃(110)", "rev-vdW-DF2": 3.61, "r²SCAN+rVV10": 4.02, "optB88-vdW": 3.65, "RPBE": 4.63}, {"member": "Ni(111)", "rev-vdW-DF2": 3.59, "r²SCAN+rVV10": 4.09, "optB88-vdW": 3.68, "RPBE": 4.77}, {"member": "NiAl(100)", "rev-vdW-DF2": 3.27, "r²SCAN+rVV10": 3.64, "optB88-vdW": 3.14, "RPBE": 4.18}, {"member": "NiSi(010)", "rev-vdW-DF2": 3.05, "r²SCAN+rVV10": 3.27, "optB88-vdW": 3.06, "RPBE": 4.05}, {"member": "NiSi(111)", "rev-vdW-DF2": 3.38, "r²SCAN+rVV10": 3.61, "optB88-vdW": 3.36, "RPBE": 4.32}, {"member": "NiSi₂(111)", "rev-vdW-DF2": 4.08, "r²SCAN+rVV10": 4.54, "optB88-vdW": 3.98, "RPBE": 4.87}, {"member": "Ni₂Al₃(10-11)", "rev-vdW-DF2": 3.12, "r²SCAN+rVV10": 3.46, "optB88-vdW": 2.98, "RPBE": 3.87}, {"member": "Pt(111)", "rev-vdW-DF2": 3.4, "r²SCAN+rVV10": 3.48, "optB88-vdW": 3.55, "RPBE": 4.58}, {"member": "PtSi(011)", "rev-vdW-DF2": 4.82, "r²SCAN+rVV10": 5.26, "optB88-vdW": 4.8, "RPBE": 5.69}, {"member": "Rh(100)", "rev-vdW-DF2": 2.97, "r²SCAN+rVV10": 3.17, "optB88-vdW": 3.07, "RPBE": 4.06}, {"member": "Rh(111)", "rev-vdW-DF2": 3.11, "r²SCAN+rVV10": 3.33, "optB88-vdW": 3.22, "RPBE": 4.23}, {"member": "Rh(211)", "rev-vdW-DF2": 2.39, "r²SCAN+rVV10": 2.59, "optB88-vdW": 2.5, "RPBE": 3.52}, {"member": "Ru(0001)", "rev-vdW-DF2": 2.56, "r²SCAN+rVV10": 2.81, "optB88-vdW": 2.69, "RPBE": 3.69}, {"member": "Ru(10-11)", "rev-vdW-DF2": 2.12, "r²SCAN+rVV10": 2.33, "optB88-vdW": 2.34, "RPBE": 3.28}, {"member": "Ru(10-15)", "rev-vdW-DF2": 2.07, "r²SCAN+rVV10": 2.31, "optB88-vdW": 2.18, "RPBE": 3.2}, {"member": "RuAl(100)", "rev-vdW-DF2": 4.24, "r²SCAN+rVV10": 4.89, "optB88-vdW": 4.11, "RPBE": 5.03}, {"member": "ScSi(010)", "rev-vdW-DF2": 3.44, "r²SCAN+rVV10": 3.84, "optB88-vdW": 3.3, "RPBE": 4.3}, {"member": "TaSi₂(10-12)", "note": "It moves an atom of the slab by 0.76 Å, so it doesn't simply lie on the face as that was cut.", "rev-vdW-DF2": 2.58, "r²SCAN+rVV10": 2.97, "optB88-vdW": 2.55, "RPBE": 3.65}, {"member": "TiN(100)", "rev-vdW-DF2": 5.18, "r²SCAN+rVV10": 5.51, "optB88-vdW": 5.09, "RPBE": 6.14}, {"member": "TiSi(210)", "rev-vdW-DF2": 3.32, "r²SCAN+rVV10": 3.81, "optB88-vdW": 3.36, "RPBE": 4.47}, {"member": "Ti₅Si₃(0001)", "note": "It has no spin in r²SCAN+rVV10, which would make the slab a stronger magnet. Its energy includes rev-vdW-DF2's change with spin less the clean slab's, of -0.02 eV. It had the program's warning on its electronic state: unconfirmed state.", "rev-vdW-DF2": 2.03, "r²SCAN+rVV10": 2.37, "optB88-vdW": 2.07, "RPBE": 3.2}, {"member": "ZrSi₂(021)", "rev-vdW-DF2": 2.86, "r²SCAN+rVV10": 3.3, "optB88-vdW": 2.85, "RPBE": 3.9}, {"member": "tetragonal WSi₂(112)", "rev-vdW-DF2": 3.09, "r²SCAN+rVV10": 3.47, "optB88-vdW": 3.04, "RPBE": 3.93}, {"member": "β-Mo₂N(001)", "rev-vdW-DF2": 3.35, "r²SCAN+rVV10": 3.78, "optB88-vdW": 3.37, "RPBE": 4.37}, {"member": "γ-TiAl(110)", "rev-vdW-DF2": 3.22, "r²SCAN+rVV10": 3.63, "optB88-vdW": 3.22, "RPBE": 4.37}, {"member": "δ-Ni₂Si(100)", "rev-vdW-DF2": 3.65, "r²SCAN+rVV10": 3.88, "optB88-vdW": 3.76, "RPBE": 4.66}, {"member": "ε-TaN(10-11)", "rev-vdW-DF2": 2.73, "r²SCAN+rVV10": 2.98, "optB88-vdW": 2.76, "RPBE": 3.79}, {"member": "η₂-CuAl(001)", "rev-vdW-DF2": 4.45, "r²SCAN+rVV10": 5.0, "optB88-vdW": 4.32, "RPBE": 5.32}, {"member": "θ-CuAl₂(001)", "rev-vdW-DF2": 3.7, "r²SCAN+rVV10": 4.22, "optB88-vdW": 3.5, "RPBE": 4.37}, {"member": "θ-CuAl₂(101)", "rev-vdW-DF2": 4.08, "r²SCAN+rVV10": 4.49, "optB88-vdW": 3.99, "RPBE": 5.07}], "agreement": {"margin": 0.05, "all methods but RPBE": {"on_each_member's_sign": {"agree": 49, "disagree": 0}, "on_each_pair's_order": {"agree": 1026, "disagree": 61, "too_close_to_tell": 89}}, "all methods": {"on_each_member's_sign": {"agree": 49, "disagree": 0}, "on_each_pair's_order": {"agree": 1005, "disagree": 86, "too_close_to_tell": 85}}, "r²SCAN+rVV10 against rev-vdW-DF2": {"on_each_member's_sign": {"agree": 49, "disagree": 0}, "on_each_pair's_order": {"agree": 1062, "disagree": 28, "too_close_to_tell": 86}, "mean_difference": 0.365, "mean_absolute_difference_as_percent_of_the_mean_size": 11.1, "mean_absolute_difference_in_changes_between_members_as_percent_of_their_mean_size": 19.4}, "optB88-vdW against rev-vdW-DF2": {"on_each_member's_sign": {"agree": 49, "disagree": 0}, "on_each_pair's_order": {"agree": 1071, "disagree": 16, "too_close_to_tell": 89}, "mean_difference": 0.0049, "mean_absolute_difference_as_percent_of_the_mean_size": 2.5, "mean_absolute_difference_in_changes_between_members_as_percent_of_their_mean_size": 13.9}, "RPBE against rev-vdW-DF2": {"on_each_member's_sign": {"agree": 49, "disagree": 0}, "on_each_pair's_order": {"agree": 1045, "disagree": 38, "too_close_to_tell": 93}, "mean_difference": 1.01, "mean_absolute_difference_as_percent_of_the_mean_size": 30.9, "mean_absolute_difference_in_changes_between_members_as_percent_of_their_mean_size": 18.2}}}]}